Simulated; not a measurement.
{"formula": "ScCl3", "space_group": "R-3", "property": "effective masses", "method": {"name": "r²SCAN+rVV10 without spin–orbit coupling or phonons, as the bare bands' conductivity masses, averaged over each edge's carriers at 300 K", "program": "The DFT code and BoltzTraP2 26.3.1"}, "notes": ["A carrier's mass is the harmonic mean over directions.", "The distance to the next band is the least at one k-point, among the states within 0.1 eV of the edge.", "Coordinates of k are in the reciprocal axes of the conventional cell.", "The remaining notes are on the crystal's structure and ground state.", "The gap of a halide in r²SCAN+rVV10 is typically 25 to 35% too narrow, by our tests."], "caution": "Some of these results are doubtful; see the notes after them.", "values": {"electron_mass_mₑ": 5.1, "electron_masses_by_direction_mₑ": {"in the ab plane": 3.6, "along c": 31}, "electron_density_of_states_mass_mₑ": 16, "effective_density_of_conduction_states_at_300_K_per_cm3": 1.6e+21, "conduction_bottom_at": "zone-boundary point k = (0.5, 0, 0.5)", "distance_to_the_next_conduction_band_eV": 0.01, "hole_mass_mₑ": 1.9, "hole_masses_by_direction_mₑ": {"in the ab plane": 4.9, "along c": 0.85}, "hole_density_of_states_mass_mₑ": 4.2, "effective_density_of_valence_states_at_300_K_per_cm3": 2.2e+20, "valence_top_at": "Γ", "distance_to_the_next_valence_band_eV": 0.07}, "structure": {"cell": {"a": 6.346, "c": 17.579}, "sites": [["Sc", "6c", 0, 0, 0.1665], ["Cl", "18f", -0.0005, 0.3555, 0.5803]], "relaxed_in": "r²SCAN+rVV10", "starting_structure": "a measured one from the Crystallography Open Database"}, "ground_state": {"method": "r²SCAN+rVV10", "program": "dft", "energy_above_hull_meV_per_atom": 0, "magnetic_order": "none"}, "notes_on_the_results": {"on_the_method": {"known_error": "We have no test on bands as narrow as its electrons', whose masses depend strongly on the functional, and whose real carriers often hop as small polarons, while in our tests the holes' masses of nine semiconductors were 13% off HSE06's."}}, "run_times": {"this_property": ["r²SCAN+rVV10 single point with band energies, 2 runs (8 atoms, 4×4×4 k-mesh): 6 s (bands at 2 k-points) and 9 s (bands at 56 k-points) on 4 vCPUs (AMD EPYC).", "r²SCAN+rVV10 single point with band energies, 4 runs (8 atoms, 4×4×4 k-mesh): from 5 s (bands at 171 k-points) to 8 s (bands at 320 k-points) on 16 vCPUs, summing to 29 s.", "BoltzTraP2, band interpolation and Boltzmann transport (8 atoms, 9 bands, 485 irreducible k-points): 8 s on 4 vCPUs (Intel Xeon).", "Together these used 9.3 vCPU-minutes."]}}